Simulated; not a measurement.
{"formula": "CdZn7Se8", "space_group": "F-43m", "property": "point defect", "of": {"defect": "interstitial H"}, "method": {"name": "r²SCAN supercell at one k-point, searched from several starting structures in PBEsol, corrected for its size, and set against HSE06's band edges", "program": "VASP 6.6.1, with our DFT code for the band edges and the permittivity, and pydefect 0.10.1 for the correction", "known_error": "Hydrogen's levels were 0.07 eV from measured ones on average in eight semiconductors; formation energies were 0.5 eV off for Schottky and Frenkel pairs, nearly all in halides, and a like calculation of neutral oxygen vacancies was 0.8 eV off."}, "notes": ["Charges from +1 to −1 were calculated, in a supercell of 64 atoms whose images lie 11.5 Å apart. There, at one mean-value k-point, away from Γ, VASP relaxed twelve defect structures with PBEsol, and then, with r²SCAN, the best at each charge that the defect held. A relaxation stops, often at its first step in the second functional, once it is predicted to gain under 4 meV more in the first or 8 meV in the second, and that gain is counted. One that runs out of steps may have up to 50 meV left. The size correction (after Kumagai and Oba) uses a static permittivity of 9.6.", "H₂ is taken as no richer than at 1000 K and 1 bar, and all else is at 0 K.", "Only its likeliest places were calculated, so a lower one may have been missed. Only the nearest neighbours are listed, so longer bonds may be left out.", "The remaining notes are on the crystal's structure and ground state.", "The gap in r²SCAN is typically 20 to 30% too narrow, by our tests."], "values": {"host_band_gap_eV": 2.21, "stable_charges": [1, -1], "transition_levels": [{"charges": "+1/-1", "above_valence_band_eV": 1.54, "below_conduction_band_eV": 0.67}], "formation_energy_with_fermi_level_at_valence_band_top_eV": {"+1": 0.81, "-1": 3.9}, "formation_energy_with_fermi_level_in_mid_gap_eV": 1.92, "growth_for_these_energies": {"favours_the_defect": "most", "chemical_potentials_from_elements_at_0_K_eV": {"H": -0.71}, "in_equilibrium_with": ["H₂ gas at 1000 K and 1 bar"]}}, "structure": {"cell": {"a": 11.452}, "sites": [["Cd", "4a", 0, 0, 0], ["Zn", "4b", 0.5, 0.5, 0.5], ["Zn", "24g", 0.0007, 0.25, 0.25], ["Se", "16e", 0.3749, 0.3749, 0.3749], ["Se", "16e", 0.8692, 0.8692, 0.8692]], "relaxed_in": "r²SCAN", "starting_structure": "an ordered model of a disordered alloy, made by putting other elements into a structure from the Materials Project or the Crystallography Open Database and relaxing it with the learned potential PET-OMat"}, "ground_state": {"method": "r²SCAN", "program": "our DFT code", "energy_above_hull_meV_per_atom": 12, "magnetic_order": "none"}, "notes_on_the_results": {"notes": ["Aligned by the mean electrostatic potential, HSE06's valence-band top lies 0.32 eV below r²SCAN's, and its conduction-band bottom 0.22 eV above r²SCAN's, whose gap is 1.67 eV with the supercell's settings. Unless it is said below, a deep level stays put while those edges move, so its depth changes by that edge's shift.", "The level (+1/−1) takes more than one electron at once (negative U), and there the charge 0 lies 0.38 eV higher with its electron self-trapped (and its self-interaction taken out).", "At a charge of +1, it has 1 Se at 1.50 Å, and one Zn atom has moved 0.7 Å away from it. At a charge of −1, it has 2 Zn at 1.73 Å.", "The following capture's numbers are only for information, and aren't settled, since one of its two states is never stable. At a charge of 0 the defect can capture a hole from the valence-band top, which frees 1.92 eV. The atoms then move, by 3.9 amu^½ Å in mass-weighted distance, and give 0.89 eV to phonons, so the emission peaks at 1.03 eV. Of that relaxation, 0.07 eV is the correction for the cell's size, mostly for the ions' polarisation beyond it. The motion and its forces are only those within the cell. By the forces that set off that motion, the phonons' mean energy is 130 meV, and so the Huang–Rhys factor is 6.8. That makes the band 0.80 eV wide at half its height in the cold, and 0.81 eV at 300 K. The two states' parabolas cross 0.30 eV up, which is the classical barrier to capture without light. Any error in HSE06's gap passes into these energies. This capture is at the level (+1/0), 1.92 eV above the valence-band top and 0.29 eV below the conduction-band bottom. That isn't among the levels above, since the state at a charge of 0 misses being stable by 0.38 eV where it comes nearest. In that state the electron traps itself. 37% of its orbital is on one Se, with 20% on one Zn and 12% on one H nearby. The Se's bond to H, of 1.50 Å, lengthens by 0.31 Å, and its 3 bonds to Zn, of 2.55 Å, shorten by 0.09 Å. The Se moves 0.23 Å relative to those neighbours.", "With the Fermi level at the valence-band top, the formation energy is 2.73 eV at a charge of 0. By these runs that charge is never stable."]}, "run_times": {"this_property": ["Our DFT code, r²SCAN single point (16 atoms, 3×3×3 k-mesh): 6 s on 4 vCPUs (AMD EPYC).", "Our DFT code, HSE06 single point (16 atoms, 3×3×3 k-mesh): 28 s on 16 vCPUs (AMD EPYC).", "Our DFT code, r²SCAN single point with band energies (16 atoms, 4×4×4 k-mesh, bands at 4 k-points): 8 s on 4 vCPUs (AMD EPYC).", "Our DFT code, r²SCAN DFPT Γ-point phonons, permittivity and Born charges with their ground state (16 atoms, 4×4×4 k-mesh, 4×4×4 k-mesh for the density and further k-points of its own for the field's response): 78 s on 16 vCPUs (AMD EPYC).", "pydefect, finite-size charge corrections, 15 runs: 3 to 4 s each on 4 vCPUs (AMD EPYC), summing to 48 s.", "Its runs, timed or not, include those on the perfect crystal, and any on an element, but not those behind its hull of competing phases."]}}